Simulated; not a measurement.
{"formula": "Ba2Mg5Sn3", "space_group": "Ibam", "property": "band gap", "method": {"name": "HSE06, without phonons or spin–orbit coupling, but for the values that name the coupling", "program": "dft", "known_error": "In our tests HSE06 closed several narrow gaps, of up to 0.3 eV, and an optical one of 0.75 eV. A zero can also be false where the real crystal has a lower symmetry."}, "values": {"band_gap_eV": 0.0, "band_gap_with_spin_orbit_eV": 0.0}, "structure": {"cell": {"a": 12.426, "b": 13.946, "c": 6.868}, "sites": [["Ba", "8j", 0.2408, 0.3766, 0], ["Mg", "4a", 0, 0, 0.25], ["Mg", "8g", 0, 0.2351, 0.25], ["Mg", "8j", 0.1285, 0.6241, 0], ["Sn", "4b", 0.5, 0, 0.25], ["Sn", "8j", 0.1412, 0.122, 0]], "relaxed_in": "r²SCAN", "starting_structure": "a calculated one from the Alexandria database"}, "ground_state": {"method": "r²SCAN", "program": "dft", "energy_above_hull_meV_per_atom": 41, "band_gap_eV": 0.0, "band_gap_with_spin_orbit_eV": 0.0, "magnetic_order": "none"}, "notes_on_the_results": {"notes": ["When HSE06 is made self-consistent with spin–orbit coupling, any gap is still under 0.05 eV."]}, "run_times": {"this_property": ["HSE06 single point with band energies (20 atoms, 32 k-points, bands at 9 k-points): 76 s on 32 vCPUs (Intel Xeon).", "HSE06+SOC single point with band energies (20 atoms, 32 k-points, bands at 3 k-points): 27 min on 8 vCPUs (Intel Xeon).", "Together these used 4.2 vCPU-hours."]}}